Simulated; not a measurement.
{"formula": "YVF6", "space_group": "Fm-3m", "property": "Bader charges", "method": {"name": "r²SCAN+U (U = 1 eV on V), with Bader's analysis of the density", "program": "our DFT code", "known_error": "In our tests on over 100 crystals, our DFT code's and VASP's mean charges of an element differed by 0.01 e in the median, and by about 0.3 e at most, in perchlorates, where our DFT code's match a calculation with all the electrons."}, "notes": ["A Bader charge is not an oxidation state: in a salt it's usually smaller, and in an alloy it also counts how the atoms share the space.", "Our own script averages the atoms' charges, and gives any maximum of the density on a bond between two like atoms of a non-metal or metalloid to those atoms.", "The remaining notes are on the crystal's structure and ground state.", "In our tests on five chlorides and bromides, the gap in r²SCAN with a U was up to 1.5 eV too narrow. We have tested no fluoride, whose gap may be several eV too narrow.", "r²SCAN+U can choose the wrong magnetic order, or give one to a crystal that really has none."], "caution": "The crystal's structure or ground state is in some doubt; see the notes after the results.", "structure": {"cell": {"a": 8.222}, "sites": [["Y", "4a", 0, 0, 0], ["V", "4b", 0.5, 0.5, 0.5], ["F", "24e", 0.2641, 0, 0]], "relaxed_in": "r²SCAN+U (U = 1 eV on V)", "starting_structure": "a calculated one from the Open Quantum Materials Database"}, "values": {"mean_charges_e": {"Y": 2.44, "V": 2.18, "F": -0.77}, "mean_basin_volumes_Å3": {"Y": 12.6, "V": 7.7, "F": 16.9}}, "ground_state": {"method": "r²SCAN+U", "program": "our DFT code", "energy_above_hull_meV_per_atom": 53, "magnetic_order": "ferromagnetic", "kind_of_order_is_decided_in_this_method": false}, "notes_on_the_results": {"notes": ["The basins leave out 12% of the cell, where the density is under 0.001 electrons per bohr³.", "The remaining notes are on the crystal's structure and ground state.", "The magnetic order is undecided, since the lowest states are too close to rank with confidence.", "The gap depends on the order: in r²SCAN+U and on the same k-points, another state, with opposed spins and no net moment, has a gap that is 0.12 eV wider."]}, "run_times": {"this_property": ["Our DFT code, r²SCAN+U single point with Bader charges (8 atoms, 400 k-points, spin-polarised): 27 s on 4 vCPUs (AMD EPYC)."]}}